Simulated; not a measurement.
{"series": "Fe on Si's site in different crystals, at a charge of −1, as a scatterer of heat", "what_changes": "the host, in order of its own conductivity", "about": "These values are gathered from the members' own records, and the series may have further members that aren't given here. A pair of members is compared in the methods that have both. The methods disagree on it if two put it in opposite orders, each by more than any stated margin, and it's otherwise too close to tell if one is within that margin. Signs are counted likewise. A percentage is null where the mean size is within the margin. Agreement between methods doesn't show that they're right.", "quantities": [{"quantity": "the thermal resistivity that 1e20 defects per cm³ add at 300 K, in m K/kW", "methods_and_checks": ["Each value is from VASP's force constants in that method, our T-matrix for one defect, and phono3py's Boltzmann equation, with our own sum over the three lowest branches. HSE06 and PBEsol take part of their force constants from r²SCAN, so the three aren't independent. Scattering by free carriers is left out, and for dopants that give them the measured added resistivity is typically four times r²SCAN's. For other impurities r²SCAN's is typically off by a factor of 1.6, either way. Both missed our pass mark of 1.5. Defects nearly always lower the conductivity, so the tally of signs says little here."], "members": [{"member": "ordered SiGe", "r²SCAN": 9.45, "HSE06": 10.8, "PBEsol": 12.4}, {"member": "Si", "r²SCAN": 5.64, "HSE06": 6.08, "PBEsol": 7.41}, {"member": "β-Si3N4", "note": "Our conductivity of pure β-Si3N4 is 1.5 to 2 times the measured one.", "r²SCAN": 5.4, "HSE06": 5.38, "PBEsol": 6.34}, {"member": "4H-SiC", "note": "It's at 2b (0.3333, 0.6667, 0.25).", "r²SCAN": 2.22, "HSE06": 2.17, "PBEsol": 2.4}, {"member": "3C-SiC", "r²SCAN": 2.08, "HSE06": 2.06, "PBEsol": 2.31}], "agreement": {"all methods": {"on_each_member's_sign": {"agree": 5, "disagree": 0}, "on_each_pair's_order": {"agree": 10, "disagree": 0}}, "HSE06 against r²SCAN": {"on_each_member's_sign": {"agree": 5, "disagree": 0}, "on_each_pair's_order": {"agree": 10, "disagree": 0}, "mean_difference": 0.34, "mean_absolute_difference_as_percent_of_the_mean_size": 7.6, "mean_absolute_difference_in_changes_between_members_as_percent_of_their_mean_size": 18.0}, "PBEsol against r²SCAN": {"on_each_member's_sign": {"agree": 5, "disagree": 0}, "on_each_pair's_order": {"agree": 10, "disagree": 0}, "mean_difference": 1.21, "mean_absolute_difference_as_percent_of_the_mean_size": 24.5, "mean_absolute_difference_in_changes_between_members_as_percent_of_their_mean_size": 39.0}}}, {"quantity": "the fall in the conductivity, as a mean over directions, at 300 K with 1e20 defects per cm³, in per cent", "methods_and_checks": ["Each value is from VASP's force constants in that method, our T-matrix for one defect, and phono3py's Boltzmann equation, with our own sum over the three lowest branches. HSE06 and PBEsol take part of their force constants from r²SCAN, so the three aren't independent. Scattering by free carriers is left out, and for dopants that give them the measured added resistivity is typically four times r²SCAN's. For other impurities r²SCAN's is typically off by a factor of 1.6, either way. Both missed our pass mark of 1.5. Defects nearly always lower the conductivity, so the tally of signs says little here."], "members": [{"member": "ordered SiGe", "r²SCAN": 54.7, "HSE06": 59.1, "PBEsol": 57.0}, {"member": "Si", "r²SCAN": 47.3, "HSE06": 50.5, "PBEsol": 48.5}, {"member": "β-Si3N4", "note": "Our conductivity of pure β-Si3N4 is 1.5 to 2 times the measured one.", "r²SCAN": 52.9, "HSE06": 52.7, "PBEsol": 51.1}, {"member": "4H-SiC", "note": "It's at 2b (0.3333, 0.6667, 0.25).", "r²SCAN": 47.7, "HSE06": 49.7, "PBEsol": 49.9}, {"member": "3C-SiC", "r²SCAN": 49.8, "HSE06": 51.6, "PBEsol": 51.6}], "agreement": {"margin": 1.0, "all methods": {"on_each_member's_sign": {"agree": 5, "disagree": 0}, "on_each_pair's_order": {"agree": 8, "disagree": 0, "too_close_to_tell": 2}}, "HSE06 against r²SCAN": {"on_each_member's_sign": {"agree": 5, "disagree": 0}, "on_each_pair's_order": {"agree": 9, "disagree": 0, "too_close_to_tell": 1}, "mean_difference": 2.24, "mean_absolute_difference_as_percent_of_the_mean_size": 4.6, "mean_absolute_difference_in_changes_between_members_as_percent_of_their_mean_size": 53.0}, "PBEsol against r²SCAN": {"on_each_member's_sign": {"agree": 5, "disagree": 0}, "on_each_pair's_order": {"agree": 8, "disagree": 0, "too_close_to_tell": 2}, "mean_difference": 1.14, "mean_absolute_difference_as_percent_of_the_mean_size": 3.7, "mean_absolute_difference_in_changes_between_members_as_percent_of_their_mean_size": 46.0}}}, {"quantity": "the guest's mean stiffness against being moved alone, as a change in per cent from that of the atom that it replaces", "methods_and_checks": ["Each value is from VASP's force constants in that method, our T-matrix for one defect, and phono3py's Boltzmann equation, with our own sum over the three lowest branches. HSE06 and PBEsol take part of their force constants from r²SCAN, so the three aren't independent. Scattering by free carriers is left out, and for dopants that give them the measured added resistivity is typically four times r²SCAN's. For other impurities r²SCAN's is typically off by a factor of 1.6, either way. Both missed our pass mark of 1.5."], "members": [{"member": "ordered SiGe", "r²SCAN": -24.0, "HSE06": -28.0, "PBEsol": -20.0}, {"member": "Si", "r²SCAN": -27.0, "HSE06": -31.0, "PBEsol": -24.0}, {"member": "β-Si3N4", "note": "Our conductivity of pure β-Si3N4 is 1.5 to 2 times the measured one.", "r²SCAN": -35.0, "HSE06": -34.0, "PBEsol": -36.0}, {"member": "4H-SiC", "note": "It's at 2b (0.3333, 0.6667, 0.25).", "r²SCAN": -33.0, "HSE06": -31.0, "PBEsol": -33.0}, {"member": "3C-SiC", "r²SCAN": -34.0, "HSE06": -32.0, "PBEsol": -34.0}], "agreement": {"margin": 2.0, "all methods": {"on_each_member's_sign": {"agree": 5, "disagree": 0}, "on_each_pair's_order": {"agree": 5, "disagree": 0, "too_close_to_tell": 5}}, "HSE06 against r²SCAN": {"on_each_member's_sign": {"agree": 5, "disagree": 0}, "on_each_pair's_order": {"agree": 5, "disagree": 0, "too_close_to_tell": 5}, "mean_difference": -0.6, "mean_absolute_difference_as_percent_of_the_mean_size": 8.5, "mean_absolute_difference_in_changes_between_members_as_percent_of_their_mean_size": 62.1}, "PBEsol against r²SCAN": {"on_each_member's_sign": {"agree": 5, "disagree": 0}, "on_each_pair's_order": {"agree": 7, "disagree": 0, "too_close_to_tell": 3}, "mean_difference": 1.2, "mean_absolute_difference_as_percent_of_the_mean_size": 5.2, "mean_absolute_difference_in_changes_between_members_as_percent_of_their_mean_size": 44.8}}}]}